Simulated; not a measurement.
{"subject": "Diffusion of one Nb adatom on bare TiN(100)", "series": ["Adatoms on bare TiN(100), in which the adatom changes", "Nb adatoms on bare faces of compounds and semiconductors, in which the substrate changes"], "substrate": "The cell has Ti₃₆N₃₆ and one adatom, in 8.96 × 8.96 Å at 90°, and is 21.9 Å high. The slab was cut from the bulk crystal, with 4 atomic layers. The lowest 2 are held at the bulk's places. Its lattice constants are r²SCAN+rVV10's. The clean slab was relaxed in each semilocal method, also from one random shake, which found nothing lower by over 0.02 eV.", "method": {"r²SCAN+rVV10": "Plane-wave PAW in the DFT code, with a cutoff of 510 eV (the middle of a smooth one), 4 × 4 k-points shifted off Γ, Gaussian smearing of 0.15 eV extrapolated to zero, and a dipole correction. Spin is collinear, with a free moment. Each site and saddle is converged to 0.03 eV/Å on DFT's own forces, and each saddle's DFT curvature along its path is negative or nearly zero, unless a doubt says otherwise. Forces had an SCF tolerance of 1e-6 eV an atom, which is looser than the default. Each energy had the default, and the program's search for lower electronic states.", "rev-vdW-DF2": "Converged in the same way in the same cell, with a cutoff of 510 eV. Its points began at r²SCAN+rVV10's, and it had no search of its own for other sites or paths.", "RPBE": "Converged in the same way in the same cell, with a cutoff of 510 eV. Its points began at r²SCAN+rVV10's, and it had no search of its own for other sites or paths.", "search": "The learned potential PET-MAD-S v1.6.0, corrected to this case's 13 r²SCAN+rVV10 points, proposed the structures. From 6 unlike places it found 2 sites and traced 2 paths between sites. Exchange with the surface's atoms isn't covered. Every energy here is DFT's, but which sites a saddle joins, and the stability of each point in other directions, rest on that corrected potential.", "left_out": "The energies have no zero-point or thermal part, and no spin–orbit coupling. The cell is neutral, and the surface has no defects but those named."}, "known_errors": ["Against 87 measured barriers on flat faces, mostly of metals, r²SCAN+rVV10's median error is 26% (0.08 eV), more often too high than too low, which misses our mark of 20%. Between cases that share an adatom or a substrate and differ by over 0.1 eV, it has the right order in 169 of 186 pairs, with a mean error of 47% of the mean difference. The measurements have errors too, and those of different laboratories sometimes differ severalfold. Only 9 of them aren't on metals (Ge(001), Si(001), TiO2(110), graphene), and there the median error is 31% (0.09 eV), or 26% in PBEsol.", "Against 26 measured adsorption energies of metal atoms, nearly all on metals, r²SCAN+rVV10's median error is 26% (0.53 eV; always guessing the measured median gives 15%), and it binds too strongly in 21. That misses our mark of 10%.", "A harder search from other starts, begun on another potential, was made for 19 random cases of this sort (4 slower ones, on the less symmetric faces above all, had not ended, and may do worse). It changed 1 of 18 barriers by over 0.03 eV (+0.12 eV), and 3 more had a value in only one of the searches. Rearranged structures are only met by chance, and it met one over 0.1 eV below the usual search's lowest in 4 of those cases. In one its lowest site was 0.1 eV (3%) lower.", "Thicker or wider slabs of this sort weren't tried with an adatom."], "meanings": "An adsorption energy is from the clean slab and the free atom, and is negative where the atom binds. A barrier for hopping is the highest saddle on the lowest route that was found from the adatom's lowest site to a copy of it, less that site's energy. A structure counts as rearranged, and not as a site, if an atom of the slab has left its place, or if the adatom lies over 2 Å below where it would touch the slab from above (by covalent radii).", "doubts": ["Some of these results are doubtful; see the notes after them."], "energies_eV": {"barrier for hopping, in the easiest direction": {"r²SCAN+rVV10": 0.408, "rev-vdW-DF2": 0.279, "RPBE": 0.332}, "adsorption energy": {"r²SCAN+rVV10": -3.241, "rev-vdW-DF2": -3.887, "RPBE": -2.831}}, "agreement_between_methods": ["The barrier for hopping spans 0.129 eV among these 3 methods, or 38% of their mean size.", "The adsorption energy spans 1.056 eV among these 3 methods, or 32% of their mean size.", "They agree on the sign of each energy that more than one of them gives."], "rates_per_second": {"about": "At 25, 100, 250 and 400 °C, for crossing one copy of that saddle from the site that its barrier counts from, by transition-state theory with no tunnelling or recrossing. Every method takes r²SCAN+rVV10's prefactors, which treat the adatom alone, on a held slab, as a quantum harmonic oscillator. The prefactors haven't been checked against measurements, and an error of 0.1 eV in a barrier changes a rate 49-fold at 25 °C and 5.6-fold at 400 °C.", "hopping, in the easiest direction": {"prefactor": "2.2e12, 2.1e12, 2.1e12, 2.1e12 (from vibrations of 2.5, 2.5 and 7.2 THz at the site, and 3.2 and 6.4 THz across the saddle)", "r²SCAN+rVV10": "2.7e5, 6.6e6, 2.5e8, 1.9e9", "rev-vdW-DF2": "4.1e7, 3.7e8, 4.4e9, 1.7e10", "RPBE": "5.3e6, 7.0e7, 1.4e9, 7.0e9", "fastest_over_slowest": "1.5e2, 55, 17, 9.2"}}, "routes_in_r²SCAN+rVV10": {"barrier for hopping, in the easiest direction": "Routes of this height span the whole plane. On the corrected potential one of them has 2 moves, of 1.5 and 1.5 Å, and advances by (-3.0, 0.0) Å."}, "sites_and_saddles_in_r²SCAN+rVV10": {"lowest site": {"nearest_neighbours_A": "1 N at 1.93, 4 Ti at 2.89", "height_over_the_clean_slab's_outermost_atom_A": 1.84, "most_displaced_atom_of_the_slab": "Ti, by 0.10 Å", "adatom's_Bader_charge_e": 0.11, "adatom's_Hirshfeld_moment_muB": 0.0, "change_in_the_work_function_eV": -0.15, "atoms_around_the_adatom_A": "Nb 0.00 0.00 0.00; N 0.00 0.00 -1.93; Ti 1.53 -1.53 -1.91; Ti 1.53 1.53 -1.91; Ti -1.53 -1.53 -1.91; Ti -1.53 1.53 -1.91; N 0.00 -3.02 -1.88; N 3.02 0.00 -1.88; N -3.02 0.00 -1.88; N 0.00 3.02 -1.88; Ti 0.00 0.00 -3.91"}, "saddle of the hop": {"energy_over_the_lowest_site_eV": 0.408, "nearest_neighbours_A": "1 N at 1.98, 2 Ti at 2.53", "height_over_the_clean_slab's_outermost_atom_A": 1.76, "most_displaced_atom_of_the_slab": "Ti, by 0.14 Å", "adatom's_Bader_charge_e": 0.31, "adatom's_Hirshfeld_moment_muB": 0.93, "cell's_moment_muB": 0.81, "change_in_the_work_function_eV": 0.15, "adatom's_rough_share_of_the_motion_along_the_path": 0.86, "atoms_around_the_adatom_A": "Nb 0.00 0.00 0.00; N 0.90 0.00 -1.77; Ti -0.58 -1.62 -1.86; Ti -0.58 1.62 -1.86; N -2.01 0.00 -1.69; Ti 2.48 -1.53 -1.86; Ti 2.48 1.53 -1.86; N 0.95 -3.03 -1.80; N 0.95 3.03 -1.80; Ti 0.93 0.00 -3.82; N -2.07 -3.02 -1.78; N -2.07 3.02 -1.77"}, "other site 1": {"energy_over_the_lowest_site_eV": 0.249, "nearest_neighbours_A": "2 N at 2.11, 2 Ti at 2.44", "height_over_the_clean_slab's_outermost_atom_A": 1.65, "most_displaced_atom_of_the_slab": "Ti, by 0.18 Å", "adatom's_Bader_charge_e": 0.53, "adatom's_Hirshfeld_moment_muB": 0.0, "change_in_the_work_function_eV": -0.08, "atoms_around_the_adatom_A": "Nb 0.00 0.00 0.00; N 1.42 0.00 -1.56; N -1.42 0.00 -1.56; Ti 0.00 1.67 -1.78; Ti 0.00 -1.67 -1.78; N 1.52 3.03 -1.69; N 1.52 -3.03 -1.69; N -1.52 3.03 -1.69; N -1.52 -3.03 -1.69; Ti 3.02 -1.51 -1.78; Ti 3.02 1.51 -1.78; Ti -3.02 1.51 -1.78; Ti -3.02 -1.51 -1.78; Ti 1.47 0.00 -3.72; Ti -1.47 0.00 -3.72; N 0.00 1.50 -3.83; N 0.00 -1.50 -3.83"}}, "clean_surface": {"work_function_eV": {"r²SCAN+rVV10": 2.79, "rev-vdW-DF2": 3.18, "RPBE": 2.71}, "top_layer's_d_band_centre_from_the_Fermi_level_eV": {"r²SCAN+rVV10": {"Ti": 0.83}}}, "free_atom": {"moment_muB": {"r²SCAN+rVV10": 5.0, "rev-vdW-DF2": 5.0, "RPBE": 5.0}, "has_fractional_occupations_in": ["rev-vdW-DF2"]}, "notes_on_the_results": {"doubts": ["For the lowest site, the program warned in r²SCAN+rVV10 that some electron density remains in the middle of the vacuum.", "For the clean slab, the program warned in r²SCAN+rVV10 that it couldn't rule out a lower magnetic state.", "For the lowest site, the program warned in rev-vdW-DF2 that some electron density remains in the middle of the vacuum.", "For the lowest site, saddle of the hop and other site 1, the program warned in RPBE that some electron density remains in the middle of the vacuum."]}, "run_times": ["r²SCAN+rVV10 relaxation of a clean slab (72 atoms): 568 s on 16 vCPUs (AMD EPYC).", "search for sites and paths on the learned potential PET-MAD-S v1.6.0 (73 atoms): 113 s on 8 vCPUs (AMD EPYC).", "r²SCAN+rVV10 single points that steer the search in the DFT code, 3 runs (73 atoms): 134 to 518 s each on 16 vCPUs (AMD EPYC, Intel Xeon).", "search for sites and paths on the learned potential PET-MAD-S v1.6.0, corrected to the DFT points so far, 2 runs (73 atoms): 80 to 151 s each on 8 vCPUs (AMD EPYC, Intel Xeon).", "r²SCAN+rVV10 points that settle a minimum, and its search for lower states, in the DFT code, 2 runs (73 atoms): 703 to 1,568 s each on 16 vCPUs (AMD EPYC, AMD EPYC 9755).", "r²SCAN+rVV10 points that settle a saddle, and its search for lower states, in the DFT code (73 atoms): 841 s on 16 vCPUs (AMD EPYC).", "r²SCAN+rVV10 single point of a clean slab, with the search for lower states, in the DFT code (72 atoms): 603 s on 16 vCPUs (AMD EPYC).", "r²SCAN+rVV10 states of a free atom in the DFT code (1 atoms): 89 s on 8 vCPUs (AMD EPYC).", "r²SCAN+rVV10 single points for the adatom's vibrations in the DFT code, 2 runs (73 atoms): 1,483 to 3,885 s each on 16 vCPUs (Intel Xeon 6975P-C, Intel Xeon Platinum 8488C).", "rev-vdW-DF2 relaxation of a clean slab, 2 runs (72 atoms): 22 to 269 s each on 16 vCPUs (AMD EPYC).", "rev-vdW-DF2 single point of a clean slab, with the search for lower states, in the DFT code (72 atoms): 230 s on 16 vCPUs (AMD EPYC).", "rev-vdW-DF2 states of a free atom in the DFT code (1 atoms): 48 s on 8 vCPUs (AMD EPYC).", "rev-vdW-DF2 points that settle a minimum, and its search for lower states, in the DFT code, 2 runs (73 atoms): 536 to 602 s each on 16 vCPUs (AMD EPYC 9755, Intel Xeon).", "rev-vdW-DF2 points that settle a saddle, and its search for lower states, in the DFT code (73 atoms): 1,501 s on 16 vCPUs (Intel Xeon).", "RPBE relaxation of a clean slab, 2 runs (72 atoms): 26 to 219 s each on 16 vCPUs (AMD EPYC).", "RPBE single point of a clean slab, with the search for lower states, in the DFT code (72 atoms): 207 s on 16 vCPUs (AMD EPYC).", "RPBE states of a free atom in the DFT code (1 atoms): 28 s on 8 vCPUs (AMD EPYC).", "RPBE points that settle a minimum, and its search for lower states, in the DFT code, 2 runs (73 atoms): 594 to 2,018 s each on 16 vCPUs (Intel Xeon).", "RPBE points that settle a saddle, and its search for lower states, in the DFT code (73 atoms): 899 s on 16 vCPUs (AMD EPYC)."]}